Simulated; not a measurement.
{"formula": "BaV8O16", "space_group": "P-1", "property": "electric field gradients and quadrupole couplings", "method": {"name": "r²SCAN+U (U = 1 eV on V)", "program": "dft", "known_error": "In our tests on 74 crystals, none a known magnet or with a U, 83 quadrupole couplings lay typically 10% from the measured ones, but small ones can be far off, and in four salts with nearly degenerate d orbitals Fe's Mössbauer splittings were mostly 1.6 to 3 times too large."}, "notes": ["The gradients are for atoms at rest. Vzz is the tensor's principal value of largest size. A coupling is the size of eQVzz/h, for the isotope's tabulated quadrupole moment Q (Stone, IAEA, INDC(NDS)-0833, 2021). A site's number counts its element's sites in the structure's order.", "The gradients are those of the magnetic state, whose order, uneven filling of the orbitals or slight distortion can give a site a gradient or an asymmetry that the structure's symmetry forbids. Where it makes a site's atoms differ, the largest is given. An NQR line leaves out the hyperfine field of that order, which would split it.", "The remaining notes are on the crystal's structure and ground state.", "In our tests on oxides, the gap in r²SCAN with a U missed measured ones by 0.5 eV on average, and was about as often too wide as too narrow.", "r²SCAN+U can choose the wrong magnetic order, or give one to a crystal that really has none."], "caution": "Some of these results are doubtful; see the notes after them.", "values": {"sites": {"Ba": {"Vzz_1e21_V_per_m2": 5.81, "asymmetry": 0.84, "isotope": "137Ba", "quadrupole_coupling_size_MHz": 33.2, "highest_NQR_line_MHz": 18.4}, "V1": {"Vzz_1e21_V_per_m2": 5.18, "asymmetry": 0.25, "Vzz_axis": "towards a neighbouring O", "isotope": "51V", "quadrupole_coupling_size_MHz": 6.51, "highest_NQR_line_MHz": 1.39}, "V2": {"Vzz_1e21_V_per_m2": 3.18, "asymmetry": 0.82, "Vzz_axis": "towards a neighbouring O", "isotope": "51V", "quadrupole_coupling_size_MHz": 4.0, "highest_NQR_line_MHz": 0.795}, "V3": {"Vzz_1e21_V_per_m2": 2.17, "asymmetry": 0.72, "Vzz_axis": "towards a neighbouring O", "isotope": "51V", "quadrupole_coupling_size_MHz": 2.72, "highest_NQR_line_MHz": 0.552}, "V4": {"Vzz_1e21_V_per_m2": -5.77, "asymmetry": 0.67, "Vzz_axis": "at 84° to its shortest bond (to O)", "isotope": "51V", "quadrupole_coupling_size_MHz": 7.26, "highest_NQR_line_MHz": 1.48}, "O1": {"Vzz_1e21_V_per_m2": -2.36, "asymmetry": 0.3, "isotope": "17O", "quadrupole_coupling_size_MHz": 1.46, "highest_NQR_line_MHz": 0.43}, "O2": {"Vzz_1e21_V_per_m2": 1.08, "asymmetry": 0.65, "isotope": "17O", "quadrupole_coupling_size_MHz": 0.667, "highest_NQR_line_MHz": 0.187}, "O3": {"Vzz_1e21_V_per_m2": -2.04, "asymmetry": 0.86, "isotope": "17O", "quadrupole_coupling_size_MHz": 1.26, "highest_NQR_line_MHz": 0.341}, "O4": {"Vzz_1e21_V_per_m2": 1.03, "asymmetry": 0.25, "isotope": "17O", "quadrupole_coupling_size_MHz": 0.638, "highest_NQR_line_MHz": 0.189}, "O5": {"Vzz_1e21_V_per_m2": 1.12, "asymmetry": 0.12, "isotope": "17O", "quadrupole_coupling_size_MHz": 0.694, "highest_NQR_line_MHz": 0.208}, "O6": {"Vzz_1e21_V_per_m2": -1.67, "asymmetry": 0.74, "isotope": "17O", "quadrupole_coupling_size_MHz": 1.03, "highest_NQR_line_MHz": 0.285}, "O7": {"Vzz_1e21_V_per_m2": 1.19, "asymmetry": 0.29, "isotope": "17O", "quadrupole_coupling_size_MHz": 0.738, "highest_NQR_line_MHz": 0.218}, "O8": {"Vzz_1e21_V_per_m2": -1.27, "asymmetry": 0.68, "isotope": "17O", "quadrupole_coupling_size_MHz": 0.784, "highest_NQR_line_MHz": 0.219}}}, "structure": {"cell": {"a": 6.013, "b": 7.064, "c": 7.16, "alpha": 87.21, "beta": 78.24, "gamma": 77.89}, "sites": [["Ba", "1a", 0, 0, 0], ["V", "2i", 0.0842, 0.5023, 0.1793], ["V", "2i", 0.1723, 0.8154, 0.5004], ["V", "2i", 0.3361, 0.1856, 0.4885], ["V", "2i", 0.4204, 0.488, 0.8208], ["O", "2i", 0.0228, 0.2958, 0.6354], ["O", "2i", 0.1454, 0.0408, 0.3585], ["O", "2i", 0.161, 0.6369, 0.7042], ["O", "2i", 0.1613, 0.3538, 0.9615], ["O", "2i", 0.3217, 0.6439, 0.0523], ["O", "2i", 0.3265, 0.3671, 0.301], ["O", "2i", 0.3481, 0.9556, 0.6388], ["O", "2i", 0.4794, 0.7011, 0.3797]], "relaxed_in": "r²SCAN+U (U = 1 eV on V)", "starting_structure": "a calculated one from the Alexandria database"}, "ground_state": {"method": "r²SCAN+U", "program": "dft", "energy_above_hull_meV_per_atom": 5, "magnetic_order": "ferromagnetic", "kind_of_order_is_decided_in_this_method": false}, "notes_on_the_results": {"notes": ["By Löwdin's projections, V1's d orbitals hold 3.15 electrons, and dxy + dx²−y² − (dxz + dyz)/2 − dz² is +0.56, with z along the axis of Vzz; V2's d orbitals hold 3.15 electrons, and dxy + dx²−y² − (dxz + dyz)/2 − dz² is +0.53, with z along the axis of Vzz; V4's d orbitals hold 3.25 electrons, and dxy + dx²−y² − (dxz + dyz)/2 − dz² is −0.54, with z along the axis of Vzz. These counts move charge from anions to cations, so they compare only between sites with like neighbours, and to about 0.03 electron. A positive imbalance makes Vzz more positive, but uneven p orbitals, which aren't counted, often outweigh it.", "Where the asymmetry is near 1, Vzz's sign and axis say little.", "The remaining notes are on the crystal's structure and ground state.", "The magnetic order is undecided, since the lowest states are too close to rank with confidence.", "The gap depends on the order: in r²SCAN+U and on the same k-points, another state, with opposed spins and no net moment, has a gap that is 0.25 eV wider.", "The electrons with a U may settle in several states, and this is the lowest that a search found in this cell."]}, "run_times": {"this_property": ["r²SCAN+U single point with electric field gradients (25 atoms, 144 k-points, spin-polarised): 81 s on 16 vCPUs (AMD EPYC).", "r²SCAN+U single point (25 atoms, 144 k-points, spin-polarised): 1.7 min on 16 vCPUs (AMD EPYC).", "Together these used 49 vCPU-minutes."]}}